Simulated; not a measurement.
{"formula": "RhGe4", "space_group": "P3_121", "property": "Bader charges", "method": {"name": "r²SCAN, with Bader's analysis of the density", "program": "our DFT code", "known_error": "In our tests on over 100 crystals, our DFT code's and VASP's mean charges of an element differed by 0.01 e in the median, and by about 0.3 e at most, in perchlorates, where our DFT code's match a calculation with all the electrons."}, "notes": ["Sites are numbered by element in the order of the structure's list, and are given only where an element's atoms differ by 0.05 e or more.", "A Bader charge is not an oxidation state: in a salt it's usually smaller, and in an alloy it also counts how the atoms share the space.", "Our own script averages the atoms' charges, and gives any maximum of the density on a bond between two like atoms of a non-metal or metalloid to those atoms.", "Electrons between the atoms, as in an electride, count as an atom's unless the density has a maximum there."], "values": {"mean_charges_e": {"Rh": -0.66, "Ge": 0.16}, "charges_of_unlike_sites_e": {"Ge1": 0.09, "Ge2": 0.15, "Ge3": 0.2}, "mean_basin_volumes_Å3": {"Rh": 17.6, "Ge": 17.4}}, "structure": {"cell": {"a": 6.214, "c": 7.831}, "sites": [["Rh", "3a", 0.3176, 0, "1/3"], ["Ge", "3b", 0.0708, 0, "5/6"], ["Ge", "3b", 0.613, 0, "5/6"], ["Ge", "6c", 0.2223, 0.483, 0.9478]], "relaxed_in": "r²SCAN", "starting_structure": "a calculated one from the Materials Project"}, "ground_state": {"method": "r²SCAN", "program": "our DFT code", "energy_above_hull_meV_per_atom": 96, "magnetic_order": "none"}, "run_times": {"this_property": ["Our DFT code, r²SCAN single point with Bader charges (15 atoms, 448 k-points): 23 s on 16 vCPUs (AMD EPYC)."]}}